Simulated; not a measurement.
{"formula": "Sr2CuO2Br", "space_group": "R-3m", "property": "point defect", "of": {"defect": "Cu on Sr's site"}, "method": {"name": "r²SCAN supercell at one k-point, searched from several starting structures in PBEsol, relaxed in VASP, given its energies by single points in our DFT code, corrected for its size, and set against HSE06's band edges", "program": "VASP 6.6.1 for the supercells' structures, with our DFT code for their energies, our DFT code for the band edges and the permittivity, our DFT code for the search for higher spins, and pydefect 0.10.1 for the correction", "known_error": "This sort of defect wasn't checked systematically, but donors' levels deeper than 0.1 eV were 0.4 eV from measured ones on average, and anion vacancies' 0.6 eV; formation energies were 0.5 eV off for Schottky and Frenkel pairs, nearly all in halides, and a like calculation of neutral oxygen vacancies was 0.8 eV off. All those tests but the oxygen vacancies' had VASP's energies for the supercells, and not our DFT code's. For those energies the cells weren't relaxed again in our DFT code, which would usually change the energies only slightly. A capture's relaxation and emission peak are more sensitive to that."}, "notes": ["Where Cu has a partly filled d or f shell, its levels are less sure, since r²SCAN misplaces such a shell.", "The remaining notes are on the crystal's structure and ground state.", "r²SCAN puts Cu's and Ag's filled d levels too high, so such a compound's gap is typically 0.8 to 1.5 eV too narrow, and can close."], "caution": "Some of these results are doubtful; see the notes after them.", "values": {"host_band_gap_eV": 4.18, "stable_charges": null, "transition_levels": [{"charges": "+1/0", "above_valence_band_eV": null, "below_conduction_band_eV": null}, {"charges": "0/-1", "above_valence_band_eV": 1.75, "below_conduction_band_eV": 2.44}], "formation_energy_with_fermi_level_at_valence_band_top_eV": {"+1": null, "0": 1.39, "-1": 3.14, "-2": 8.01, "-3": 12.11}, "formation_energy_with_fermi_level_in_mid_gap_eV": 1.04, "growth_for_these_energies": {"favours_the_defect": "most", "chemical_potentials_from_elements_at_0_K_eV": {"Cu": 0.0, "Sr": -4.16}, "in_equilibrium_with": ["elemental Cu", "solid Sr₂CuO₃ from the Materials Project", "solid Sr₂CuO₂Br₂ from the Materials Project"]}, "opposite_growth": {"chemical_potentials_from_elements_at_0_K_eV": {"Cu": 0.0, "Sr": -3.89}, "in_equilibrium_with": ["elemental Cu", "solid SrO from the Materials Project", "solid Sr₄OBr₆ from the Materials Project"], "adds_to_formation_energy_eV": 0.27}, "unpaired_electrons": {"+1": null, "0": 1, "-1": 0}, "capture_of_a_carrier": {"charge_before": 0, "captures": "electron", "zero_phonon_line_eV": 2.44, "relaxation_energy_eV": 1.07, "mean_phonon_energy_meV": 33, "huang_rhys_factor": null, "classical_barrier_to_nonradiative_capture_eV": 0.44, "emission_peak_if_radiative_eV": 1.37, "emission_width_at_300_K_eV": 0.59}}, "structure": {"cell": {"a": 4.043, "c": 28.322}, "sites": [["Sr", "6c", 0, 0, 0.2475], ["Cu", "3a", 0, 0, 0], ["O", "6c", 0, 0, 0.0633], ["Br", "3b", 0, 0, 0.5]], "relaxed_in": "r²SCAN", "starting_structure": "a measured one from the Crystallography Open Database"}, "ground_state": {"method": "r²SCAN", "program": "our DFT code", "energy_above_hull_meV_per_atom": 0, "magnetic_order": "none"}, "notes_on_the_results": {"notes": ["Charges from +1 to −3 were calculated, in a supercell of 48 atoms whose images lie 10.7 Å apart. There, at one mean-value k-point, away from Γ, VASP relaxed 20 defect structures with PBEsol, and then, with r²SCAN, the best at each charge that the defect held. A relaxation stops, often at its first step in the second functional, once it is predicted to gain under 4 meV more in the first or 8 meV in the second, and that gain is counted. One that runs out of steps may have up to 50 meV left. The size correction (after Kumagai and Oba) uses a static permittivity of 7.4.", "Aligned by the mean electrostatic potential, HSE06's valence-band top lies 1.10 eV below r²SCAN's, and its conduction-band bottom 0.23 eV above r²SCAN's, whose gap is 2.85 eV with the supercell's settings. Unless it is said below, a deep level stays put while those edges move, so its depth changes by that edge's shift.", "The formation energies and levels are from single points in our DFT code with r²SCAN, at the same k-point, on the structures that VASP relaxed: the perfect cell's and the defect's at charges of +1, 0, −1, −2 and −3. The elements' energies are our DFT code's too, as the chemical potentials are. The structures, the spins, the orbitals that decide which states count and the relaxation that follows a capture are VASP's. So are r²SCAN's own gap and band edges above.", "At a charge of −1, it has 2 O at 1.87 Å and 1 Br at 3.36 Å, where Sr had 3 O at 2.42 Å and 3 Br at 3.27 Å (of which 1 O is now 3.83 Å away and 2 Br are now 4.28 to 4.32 Å away), and lies 1.3 Å off the site. At a charge of 0, with one unpaired electron and 54% of the atoms' spin on one Cu, it has 3 O at 1.95 to 1.98 Å, where Sr had 3 O at 2.42 Å and 3 Br at 3.27 Å (of which 3 Br are now 3.71 to 3.85 Å away), and lies 0.6 Å off the site. At a charge of +1, it has 3 O at 1.91 to 1.96 Å, where Sr had 3 O at 2.42 Å and 3 Br at 3.27 Å (of which 3 Br are now 3.67 to 3.84 Å away), and lies 0.6 Å off the site.", "At a charge of −3 it or the atoms near it can rearrange, but the best such structure that was found seems to miss being stable by 0.60 eV (which isn't settled) where it comes nearest: it has 3 Cu at 2.56 Å and 3 Sr at 3.27 to 3.31 Å, where Sr had 3 O at 2.42 Å and 3 Br at 3.27 Å (of which 3 O are now 3.27 to 3.35 Å away and 3 Br are now 5.19 Å away), and lies 2.3 Å off the site, and 3 O atoms have moved 0.6 to 0.7 Å away from the defect's site.", "Where a closed shell's last filled and first empty orbitals lay close in energy and were at least partly localised, our DFT code relaxed it in r²SCAN both without spin and as a triplet. For the charge of +1, where they lay 0.04 eV apart, the triplet lies 0.85 eV higher than the closed shell once the spread carriers have moved with the band edges (0.26 eV lower before). So the spin at +1 is unsure in r²SCAN. No state with opposed spins and no net moment was sought.", "For the charge of +1 the higher spin is passed over only for how its spread carriers are counted. With the true, wider gap the defect might hold them otherwise than in r²SCAN, and that spin might then be the lower. So the energy at a charge of +1 turns on that, and isn't settled. That leaves the list of stable charges and the level (+1/0) unsettled.", "At a charge of 0 the defect can capture an electron from the conduction-band bottom, which frees 2.44 eV. The atoms then move, by 10.6 amu^½ Å in mass-weighted distance, and give 1.07 eV to phonons, so the emission peaks at 1.37 eV. Of that relaxation, 0.23 eV is the correction for the cell's size, mostly for the ions' polarisation beyond it. The motion and its forces are only those within the cell. By the forces that set off that motion, the phonons' mean energy is 33 meV, and so the Huang–Rhys factor is 32. That makes the band 0.45 eV wide at half its height in the cold, and 0.59 eV at 300 K. The two states' parabolas cross 0.44 eV up, which is the classical barrier to capture without light. Any error in HSE06's gap passes into these energies. Stiff modes rule the phonons' mean energy, and far softer ones the atoms' motion, so that Huang–Rhys factor can't be trusted. This isn't the light of a transition within Cu's own d or f shells, which wasn't calculated. In our tests in GaN, this method's emission peaks were 0.15 to 0.9 eV too low.", "This method gives each carrier all of its band edge's move from r²SCAN to HSE06, or none of it, though a carrier may really take a part. Carriers that several atoms near the defect share are given none, which may leave the calculated state too low at a charge of +1 and 0. So the energy at a charge of +1 turns on that, and isn't settled. That leaves the same results unsettled.", "These numbers aren't settled, and are only for information. The charges that came out stable are +1, 0 and −1. With the Fermi level at the valence-band top, the formation energy came out at 0.66 eV at a charge of +1. Counted from the valence-band top, the runs put the level (+1/0) at 0.73 eV.", "Br₂ and O₂ are taken as no richer than at 1000 K and 1 bar, and all else is at 0 K. With the Fermi level less than 1.05 eV below the conduction-band bottom its energy is below zero, so it would form until it had pushed the Fermi level back.", "The size correction reaches 2.3 eV, so the energy at a charge of −3 is less sure. Each charge's spin was chosen at a k-point that splits degenerate levels, and in PBEsol unless another came close there or a triplet was run as above, so a higher one may be the true one. Only the nearest neighbours are listed, so longer bonds may be left out. HSE06 often makes so wide a gap too narrow, by a few tenths of an eV or, in the widest, by over 2 eV, so levels may lie further from one edge or both than is given, and one just inside the true gap may be missed. The edges' error also passes into the formation energies of charged states, and of those with a shallow or localised carrier."]}, "run_times": {"this_property": ["Our DFT code, r²SCAN single point (6 atoms, 100 k-points): 4 s on 4 vCPUs (AMD EPYC).", "Our DFT code, HSE06 single point with band energies (6 atoms, 100 k-points, bands at 1 k-point): 21 s on 16 vCPUs (AMD EPYC).", "Our DFT code, r²SCAN single point with band energies (6 atoms, 144 k-points, bands at 4 k-points): 4 s on 4 vCPUs (AMD EPYC).", "Our DFT code, r²SCAN DFPT Γ-point phonons, permittivity and Born charges with their ground state (6 atoms, 121 k-points, further k-points of its own for the field's response): 15 s on 16 vCPUs (AMD EPYC).", "pydefect, finite-size charge corrections, 23 runs: 2 to 3 s each on 4 vCPUs (AMD EPYC), summing to 53 s.", "Our DFT code, r²SCAN relaxation of a supercell's atoms, to compare its spins, 2 runs (48 atoms, 1 k-point): 2.0 min (2 steps) and 6.0 min (spin-polarised, 3 steps) on 4 vCPUs (Intel Xeon).", "Our DFT code, r²SCAN single point, 6 runs (48 atoms, 1 k-point): from 29 s (charged cell) to 75 s (spin-polarised) on 4 vCPUs (Intel Xeon), summing to 4.7 min.", "Its runs, timed or not, include those on the perfect crystal, and any on an element, but not those behind its hull of competing phases."]}}